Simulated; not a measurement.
{"formula": "LaNiPt", "space_group": "P-6m2", "property": "plasma frequency and Fermi velocity", "method": {"name": "r²SCAN", "program": "The DFT code and BoltzTraP2 26.3.1", "known_error": "In our tests on 28 metals, its plasma frequencies missed the measured ones by 13% in the median and were mostly too high, most of all in the magnets Fe and FeSn, at 1.7 and 2.6 times the measured."}, "notes": ["BoltzTraP2 interpolated the bands from 2112 irreducible k-points. The sums over the Fermi surface are at 300 K, without spin–orbit coupling. The plasma frequency is Drude's, unscreened. All electrons are taken to have one mean free path λ, which isn't calculated. Correlations that make electrons heavier are left out.", "These are the figures of the magnetic order that is given, and can change much with that order.", "The remaining notes are on the crystal's structure and ground state.", "r²SCAN can give a metal moments that are too large, or that the real one lacks, and can choose the wrong order."], "values": {"plasma_frequency_eV": 2.81, "rms_fermi_velocity_1e5_m_per_s": 3.85, "resistivity_times_mean_free_path_1e-16_ohm_m2": 27.0, "lowest_plasma_frequency_eV": 2.67, "highest_plasma_frequency_eV": 3.07, "resistivity_times_mean_free_path_along_best_axis_1e-16_ohm_m2": 23.2, "resistivity_times_mean_free_path_along_worst_axis_1e-16_ohm_m2": 29.4}, "structure": {"cell": {"a": 4.238, "c": 4.077}, "sites": [["La", "1a", 0, 0, 0], ["Ni", "1d", "1/3", "2/3", 0.5], ["Pt", "1f", "2/3", "1/3", 0.5]], "relaxed_in": "r²SCAN", "starting_structure": "a calculated one from the Alexandria database"}, "ground_state": {"method": "r²SCAN", "program": "dft", "energy_above_hull_meV_per_atom": 68, "magnetic_order": "antiferromagnetic"}, "notes_on_the_results": {"notes": ["The plasma frequency is 2.67 eV in the ab plane and 3.07 along c, with a root mean square of 2.81. On their own k-mesh, these sums have 0.43 states per eV and atom at the Fermi level.", "The resistivity times λ is 29.4 × 10⁻¹⁶ Ω m² in the ab plane and 23.2 along c, with a harmonic mean of 27.0.", "The remaining notes are on the crystal's structure and ground state.", "Spin–orbit coupling takes the ground state's density of states at the Fermi level from 0.47 to 0.58 per eV per atom."]}, "run_times": {"this_property": ["r²SCAN single point with band energies, 12 runs (6 atoms, 2,048 k-points, spin-polarised): from 19 s (bands at 64 k-points) to 40 s (bands at 704 k-points) on 16 vCPUs (AMD EPYC), summing to 5.8 min.", "BoltzTraP2, band interpolation and Boltzmann transport, 5 runs (6 atoms, 8 bands): from 6 s (64 irreducible k-points) to 43 s (2,112 irreducible k-points) on 4 vCPUs (AMD EPYC), summing to 75 s.", "Together these used 99 vCPU-minutes."]}}